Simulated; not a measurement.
{"series": "on α-cristobalite SiO₂(101) with 4.9 single silanols per nm²: MI₄ binds at O–H and loses I as HI", "what_changes": "the central atom M", "about": "These values are gathered from the members' own records, and the series may have further members that aren't given here. A pair of members is compared in the methods that have both. The methods disagree on it if two put it in opposite orders, each by more than any stated margin, and it's otherwise too close to tell if one is within that margin. Signs are counted likewise. A percentage is null where the mean size is within the margin. Agreement between methods doesn't show that they're right.", "quantities": [{"quantity": "the barrier from the lowest earlier minimum on the surface to the saddle, in eV", "methods_and_checks": ["Plane-wave PAW DFT on slabs in VASP 6.6.1, with no zero-point terms. A learned potential proposed the structures, r²SCAN+rVV10 converged them, and any other method is a single point on those. This sort of step missed our check against measurements. Against 4 measured apparent activation energies, of silanes with silica's OH and of water with Al–CH₃, with zero-point terms added, r²SCAN+rVV10 was off by 0.27 eV on average (31% of their mean size), and too low in 2. On the same structures the error was 0.26 eV (30%) in HSE06-D3(BJ), 0.28 eV (33%) in rev-vdW-DF2, 0.48 eV (56%) in RPBE. Of 5 differences over 0.3 eV between those cases, r²SCAN+rVV10 had the right sign in 3, and was off by 0.45 eV (55%) on average. One reference was measured in supercritical CO₂, and one is our slope through two measured rates. No barrier of a metal precursor, or on a nitride, was checked. As a rough test of energies, one molecule's ligand exchanges in r²SCAN+rVV10 released this share of a whole cycle's measured heat, which includes the film's condensation: 72% for Al₂O₃. These checks, and any counts of repeated searches, are from calculations in our DFT code, another code. On our DFT code's structures for 81 cases, VASP's barriers and energies differed from that code's by a mean 0.016 eV in r²SCAN+rVV10 (1.4% of their mean size), by 0.009 eV or less in HSE06-D3(BJ) and RPBE (under 1%), and by 0.031 eV in rev-vdW-DF2 (3%). In the 38 quickest of 64 cases that were repeated whole, r²SCAN+rVV10's values differed by a median 0.013 eV (1%). But three of those searches ended with another path or site, and had values up to fourfold, or 1.5 eV, apart. RPBE has no dispersion term, so can put a state that dispersion binds, as it does a large adsorbed molecule, far too high. The methods' agreement is therefore also counted without it. A value “on a cluster” is a hybrid's on the slab, corrected to the named method on a cluster that is cut from it, and so isn't independent of that hybrid's."], "members": [{"member": "Ge", "r²SCAN+rVV10": 1.14, "CCSD(T) on a cluster": 1.26, "HSE06-D3(BJ)": 1.14, "rev-vdW-DF2": 1.11, "RPBE": 1.4, "ωB97M-V on a cluster": 1.17}, {"member": "Si", "r²SCAN+rVV10": 1.09, "CCSD(T) on a cluster": 1.16, "HSE06-D3(BJ)": 1.1, "rev-vdW-DF2": 1.03, "RPBE": 1.23, "ωB97M-V on a cluster": 1.11}, {"member": "Sn", "r²SCAN+rVV10": 1.14, "HSE06-D3(BJ)": 1.26, "rev-vdW-DF2": 1.11, "RPBE": 1.4, "ωB97M-V on a cluster": 1.37}, {"member": "Ti", "r²SCAN+rVV10": 0.72, "HSE06-D3(BJ)": 0.71, "rev-vdW-DF2": 0.64, "RPBE": 0.84, "ωB97M-V on a cluster": 0.78}, {"member": "Zr", "note": "Its own record lists a doubt.", "r²SCAN+rVV10": 0.52, "HSE06-D3(BJ)": 0.52, "rev-vdW-DF2": 0.5, "RPBE": 0.89, "ωB97M-V on a cluster": 0.52}], "agreement": {"margin": 0.03, "all methods but CCSD(T) on a cluster and RPBE and ωB97M-V on a cluster": {"on_each_member's_sign": {"agree": 5, "disagree": 0}, "on_each_pair's_order": {"agree": 9, "disagree": 0, "too_close_to_tell": 1}}, "all methods": {"on_each_member's_sign": {"agree": 5, "disagree": 0}, "on_each_pair's_order": {"agree": 8, "disagree": 1, "too_close_to_tell": 1}}, "HSE06-D3(BJ) against r²SCAN+rVV10": {"on_each_member's_sign": {"agree": 5, "disagree": 0}, "on_each_pair's_order": {"agree": 9, "disagree": 0, "too_close_to_tell": 1}, "mean_difference": 0.024, "mean_absolute_difference_as_percent_of_the_mean_size": 3.0, "mean_absolute_difference_in_changes_between_members_as_percent_of_their_mean_size": 16.3}, "rev-vdW-DF2 against r²SCAN+rVV10": {"on_each_member's_sign": {"agree": 5, "disagree": 0}, "on_each_pair's_order": {"agree": 9, "disagree": 0, "too_close_to_tell": 1}, "mean_difference": -0.044, "mean_absolute_difference_as_percent_of_the_mean_size": 4.8, "mean_absolute_difference_in_changes_between_members_as_percent_of_their_mean_size": 9.0}, "RPBE against r²SCAN+rVV10": {"on_each_member's_sign": {"agree": 5, "disagree": 0}, "on_each_pair's_order": {"agree": 8, "disagree": 1, "too_close_to_tell": 1}, "mean_difference": 0.23, "mean_absolute_difference_as_percent_of_the_mean_size": 24.9, "mean_absolute_difference_in_changes_between_members_as_percent_of_their_mean_size": 37.3}, "ωB97M-V on a cluster against r²SCAN+rVV10": {"on_each_member's_sign": {"agree": 5, "disagree": 0}, "on_each_pair's_order": {"agree": 9, "disagree": 0, "too_close_to_tell": 1}, "mean_difference": 0.068, "mean_absolute_difference_as_percent_of_the_mean_size": 7.4, "mean_absolute_difference_in_changes_between_members_as_percent_of_their_mean_size": 30.1}, "CCSD(T) on a cluster against r²SCAN+rVV10": {"on_each_member's_sign": {"agree": 2, "disagree": 0}, "on_each_pair's_order": {"agree": 1, "disagree": 0}, "mean_difference": 0.095, "mean_absolute_difference_as_percent_of_the_mean_size": 8.5, "mean_absolute_difference_in_changes_between_members_as_percent_of_their_mean_size": 100.0}}}, {"quantity": "the largest rise on the whole way from the reactants to the products, any desorption included, in eV", "methods_and_checks": ["Plane-wave PAW DFT on slabs in VASP 6.6.1, with no zero-point terms. A learned potential proposed the structures, r²SCAN+rVV10 converged them, and any other method is a single point on those. This sort of step missed our check against measurements. Against 4 measured apparent activation energies, of silanes with silica's OH and of water with Al–CH₃, with zero-point terms added, r²SCAN+rVV10 was off by 0.27 eV on average (31% of their mean size), and too low in 2. On the same structures the error was 0.26 eV (30%) in HSE06-D3(BJ), 0.28 eV (33%) in rev-vdW-DF2, 0.48 eV (56%) in RPBE. Of 5 differences over 0.3 eV between those cases, r²SCAN+rVV10 had the right sign in 3, and was off by 0.45 eV (55%) on average. One reference was measured in supercritical CO₂, and one is our slope through two measured rates. No barrier of a metal precursor, or on a nitride, was checked. As a rough test of energies, one molecule's ligand exchanges in r²SCAN+rVV10 released this share of a whole cycle's measured heat, which includes the film's condensation: 72% for Al₂O₃. These checks, and any counts of repeated searches, are from calculations in our DFT code, another code. On our DFT code's structures for 81 cases, VASP's barriers and energies differed from that code's by a mean 0.016 eV in r²SCAN+rVV10 (1.4% of their mean size), by 0.009 eV or less in HSE06-D3(BJ) and RPBE (under 1%), and by 0.031 eV in rev-vdW-DF2 (3%). In the 38 quickest of 64 cases that were repeated whole, r²SCAN+rVV10's values differed by a median 0.013 eV (1%). But three of those searches ended with another path or site, and had values up to fourfold, or 1.5 eV, apart. RPBE has no dispersion term, so can put a state that dispersion binds, as it does a large adsorbed molecule, far too high. The methods' agreement is therefore also counted without it. A value “on a cluster” is a hybrid's on the slab, corrected to the named method on a cluster that is cut from it, and so isn't independent of that hybrid's."], "members": [{"member": "Ge", "r²SCAN+rVV10": 1.14, "CCSD(T) on a cluster": 1.26, "HSE06-D3(BJ)": 1.14, "rev-vdW-DF2": 1.11, "RPBE": 1.72, "ωB97M-V on a cluster": 1.17}, {"member": "Si", "r²SCAN+rVV10": 1.09, "CCSD(T) on a cluster": 1.16, "HSE06-D3(BJ)": 1.1, "rev-vdW-DF2": 1.03, "RPBE": 1.55, "ωB97M-V on a cluster": 1.11}, {"member": "Sn", "r²SCAN+rVV10": 1.15, "HSE06-D3(BJ)": 1.29, "rev-vdW-DF2": 1.13, "RPBE": 1.76, "ωB97M-V on a cluster": 1.37}, {"member": "Ti", "r²SCAN+rVV10": 0.72, "HSE06-D3(BJ)": 0.71, "rev-vdW-DF2": 0.64, "RPBE": 1.29, "ωB97M-V on a cluster": 0.78}, {"member": "Zr", "note": "Its own record lists a doubt.", "r²SCAN+rVV10": 0.52, "HSE06-D3(BJ)": 0.63, "rev-vdW-DF2": 0.5, "RPBE": 1.06, "ωB97M-V on a cluster": 0.52}], "agreement": {"margin": 0.03, "all methods but CCSD(T) on a cluster and RPBE and ωB97M-V on a cluster": {"on_each_member's_sign": {"agree": 5, "disagree": 0}, "on_each_pair's_order": {"agree": 9, "disagree": 0, "too_close_to_tell": 1}}, "all methods": {"on_each_member's_sign": {"agree": 5, "disagree": 0}, "on_each_pair's_order": {"agree": 9, "disagree": 0, "too_close_to_tell": 1}}, "HSE06-D3(BJ) against r²SCAN+rVV10": {"on_each_member's_sign": {"agree": 5, "disagree": 0}, "on_each_pair's_order": {"agree": 9, "disagree": 0, "too_close_to_tell": 1}, "mean_difference": 0.05, "mean_absolute_difference_as_percent_of_the_mean_size": 5.8, "mean_absolute_difference_in_changes_between_members_as_percent_of_their_mean_size": 24.4}, "rev-vdW-DF2 against r²SCAN+rVV10": {"on_each_member's_sign": {"agree": 5, "disagree": 0}, "on_each_pair's_order": {"agree": 9, "disagree": 0, "too_close_to_tell": 1}, "mean_difference": -0.042, "mean_absolute_difference_as_percent_of_the_mean_size": 4.5, "mean_absolute_difference_in_changes_between_members_as_percent_of_their_mean_size": 9.5}, "RPBE against r²SCAN+rVV10": {"on_each_member's_sign": {"agree": 5, "disagree": 0}, "on_each_pair's_order": {"agree": 9, "disagree": 0, "too_close_to_tell": 1}, "mean_difference": 0.552, "mean_absolute_difference_as_percent_of_the_mean_size": 59.7, "mean_absolute_difference_in_changes_between_members_as_percent_of_their_mean_size": 20.2}, "ωB97M-V on a cluster against r²SCAN+rVV10": {"on_each_member's_sign": {"agree": 5, "disagree": 0}, "on_each_pair's_order": {"agree": 9, "disagree": 0, "too_close_to_tell": 1}, "mean_difference": 0.066, "mean_absolute_difference_as_percent_of_the_mean_size": 7.1, "mean_absolute_difference_in_changes_between_members_as_percent_of_their_mean_size": 28.6}, "CCSD(T) on a cluster against r²SCAN+rVV10": {"on_each_member's_sign": {"agree": 2, "disagree": 0}, "on_each_pair's_order": {"agree": 1, "disagree": 0}, "mean_difference": 0.095, "mean_absolute_difference_as_percent_of_the_mean_size": 8.5, "mean_absolute_difference_in_changes_between_members_as_percent_of_their_mean_size": 100.0}}}, {"quantity": "the saddle's energy from the gas, in eV", "methods_and_checks": ["Plane-wave PAW DFT on slabs in VASP 6.6.1, with no zero-point terms. A learned potential proposed the structures, r²SCAN+rVV10 converged them, and any other method is a single point on those. This sort of step missed our check against measurements. Against 4 measured apparent activation energies, of silanes with silica's OH and of water with Al–CH₃, with zero-point terms added, r²SCAN+rVV10 was off by 0.27 eV on average (31% of their mean size), and too low in 2. On the same structures the error was 0.26 eV (30%) in HSE06-D3(BJ), 0.28 eV (33%) in rev-vdW-DF2, 0.48 eV (56%) in RPBE. Of 5 differences over 0.3 eV between those cases, r²SCAN+rVV10 had the right sign in 3, and was off by 0.45 eV (55%) on average. One reference was measured in supercritical CO₂, and one is our slope through two measured rates. No barrier of a metal precursor, or on a nitride, was checked. As a rough test of energies, one molecule's ligand exchanges in r²SCAN+rVV10 released this share of a whole cycle's measured heat, which includes the film's condensation: 72% for Al₂O₃. These checks, and any counts of repeated searches, are from calculations in our DFT code, another code. On our DFT code's structures for 81 cases, VASP's barriers and energies differed from that code's by a mean 0.016 eV in r²SCAN+rVV10 (1.4% of their mean size), by 0.009 eV or less in HSE06-D3(BJ) and RPBE (under 1%), and by 0.031 eV in rev-vdW-DF2 (3%). In the 38 quickest of 64 cases that were repeated whole, r²SCAN+rVV10's values differed by a median 0.013 eV (1%). But three of those searches ended with another path or site, and had values up to fourfold, or 1.5 eV, apart. RPBE has no dispersion term, so can put a state that dispersion binds, as it does a large adsorbed molecule, far too high. The methods' agreement is therefore also counted without it. A value “on a cluster” is a hybrid's on the slab, corrected to the named method on a cluster that is cut from it, and so isn't independent of that hybrid's."], "members": [{"member": "Ge", "r²SCAN+rVV10": 0.47, "CCSD(T) on a cluster": 0.38, "HSE06-D3(BJ)": 0.22, "rev-vdW-DF2": 0.49, "RPBE": 1.72, "ωB97M-V on a cluster": 0.27}, {"member": "Si", "r²SCAN+rVV10": 0.46, "CCSD(T) on a cluster": 0.32, "HSE06-D3(BJ)": 0.21, "rev-vdW-DF2": 0.43, "RPBE": 1.55, "ωB97M-V on a cluster": 0.24}, {"member": "Sn", "r²SCAN+rVV10": 0.44, "HSE06-D3(BJ)": 0.29, "rev-vdW-DF2": 0.46, "RPBE": 1.76, "ωB97M-V on a cluster": 0.43}, {"member": "Ti", "r²SCAN+rVV10": 0.0, "HSE06-D3(BJ)": -0.3, "rev-vdW-DF2": 0.01, "RPBE": 1.29, "ωB97M-V on a cluster": -0.21}, {"member": "Zr", "note": "Its own record lists a doubt.", "r²SCAN+rVV10": -0.52, "HSE06-D3(BJ)": -0.8, "rev-vdW-DF2": -0.43, "RPBE": 1.06, "ωB97M-V on a cluster": -0.82}], "agreement": {"margin": 0.03, "all methods but CCSD(T) on a cluster and RPBE and ωB97M-V on a cluster": {"on_each_member's_sign": {"agree": 4, "disagree": 0, "too_close_to_tell": 1}, "on_each_pair's_order": {"agree": 7, "disagree": 0, "too_close_to_tell": 3}}, "all methods": {"on_each_member's_sign": {"agree": 3, "disagree": 2}, "on_each_pair's_order": {"agree": 7, "disagree": 0, "too_close_to_tell": 3}}, "HSE06-D3(BJ) against r²SCAN+rVV10": {"on_each_member's_sign": {"agree": 4, "disagree": 0, "too_close_to_tell": 1}, "on_each_pair's_order": {"agree": 7, "disagree": 0, "too_close_to_tell": 3}, "mean_difference": -0.246, "mean_absolute_difference_as_percent_of_the_mean_size": 65.1, "mean_absolute_difference_in_changes_between_members_as_percent_of_their_mean_size": 13.5}, "rev-vdW-DF2 against r²SCAN+rVV10": {"on_each_member's_sign": {"agree": 4, "disagree": 0, "too_close_to_tell": 1}, "on_each_pair's_order": {"agree": 7, "disagree": 0, "too_close_to_tell": 3}, "mean_difference": 0.022, "mean_absolute_difference_as_percent_of_the_mean_size": 9.0, "mean_absolute_difference_in_changes_between_members_as_percent_of_their_mean_size": 10.2}, "RPBE against r²SCAN+rVV10": {"on_each_member's_sign": {"agree": 3, "disagree": 1, "too_close_to_tell": 1}, "on_each_pair's_order": {"agree": 7, "disagree": 0, "too_close_to_tell": 3}, "mean_difference": 1.31, "mean_absolute_difference_as_percent_of_the_mean_size": 345.5, "mean_absolute_difference_in_changes_between_members_as_percent_of_their_mean_size": 43.0}, "ωB97M-V on a cluster against r²SCAN+rVV10": {"on_each_member's_sign": {"agree": 4, "disagree": 0, "too_close_to_tell": 1}, "on_each_pair's_order": {"agree": 7, "disagree": 0, "too_close_to_tell": 3}, "mean_difference": -0.188, "mean_absolute_difference_as_percent_of_the_mean_size": 49.7, "mean_absolute_difference_in_changes_between_members_as_percent_of_their_mean_size": 24.6}, "CCSD(T) on a cluster against r²SCAN+rVV10": {"on_each_member's_sign": {"agree": 2, "disagree": 0}, "on_each_pair's_order": {"agree": 0, "disagree": 0, "too_close_to_tell": 1}, "mean_difference": -0.115, "mean_absolute_difference_as_percent_of_the_mean_size": 24.7, "mean_absolute_difference_in_changes_between_members_as_percent_of_their_mean_size": null}}}, {"quantity": "the adsorption energy, in eV", "methods_and_checks": ["Plane-wave PAW DFT on slabs in VASP 6.6.1, with no zero-point terms. A learned potential proposed the structures, r²SCAN+rVV10 converged them, and any other method is a single point on those. This sort of step missed our check against measurements. Against 4 measured apparent activation energies, of silanes with silica's OH and of water with Al–CH₃, with zero-point terms added, r²SCAN+rVV10 was off by 0.27 eV on average (31% of their mean size), and too low in 2. On the same structures the error was 0.26 eV (30%) in HSE06-D3(BJ), 0.28 eV (33%) in rev-vdW-DF2, 0.48 eV (56%) in RPBE. Of 5 differences over 0.3 eV between those cases, r²SCAN+rVV10 had the right sign in 3, and was off by 0.45 eV (55%) on average. One reference was measured in supercritical CO₂, and one is our slope through two measured rates. No barrier of a metal precursor, or on a nitride, was checked. As a rough test of energies, one molecule's ligand exchanges in r²SCAN+rVV10 released this share of a whole cycle's measured heat, which includes the film's condensation: 72% for Al₂O₃. These checks, and any counts of repeated searches, are from calculations in our DFT code, another code. On our DFT code's structures for 81 cases, VASP's barriers and energies differed from that code's by a mean 0.016 eV in r²SCAN+rVV10 (1.4% of their mean size), by 0.009 eV or less in HSE06-D3(BJ) and RPBE (under 1%), and by 0.031 eV in rev-vdW-DF2 (3%). In the 38 quickest of 64 cases that were repeated whole, r²SCAN+rVV10's values differed by a median 0.013 eV (1%). But three of those searches ended with another path or site, and had values up to fourfold, or 1.5 eV, apart. RPBE has no dispersion term, so can put a state that dispersion binds, as it does a large adsorbed molecule, far too high. The methods' agreement is therefore also counted without it. A value “on a cluster” is a hybrid's on the slab, corrected to the named method on a cluster that is cut from it, and so isn't independent of that hybrid's."], "members": [{"member": "Ge", "r²SCAN+rVV10": -0.67, "CCSD(T) on a cluster": -0.87, "HSE06-D3(BJ)": -0.93, "rev-vdW-DF2": -0.63, "RPBE": 0.32, "ωB97M-V on a cluster": -0.9}, {"member": "Si", "r²SCAN+rVV10": -0.64, "CCSD(T) on a cluster": -0.84, "HSE06-D3(BJ)": -0.89, "rev-vdW-DF2": -0.6, "RPBE": 0.32, "ωB97M-V on a cluster": -0.87}, {"member": "Sn", "r²SCAN+rVV10": -0.7, "HSE06-D3(BJ)": -0.97, "rev-vdW-DF2": -0.65, "RPBE": 0.36, "ωB97M-V on a cluster": -0.94}, {"member": "Ti", "r²SCAN+rVV10": -0.72, "HSE06-D3(BJ)": -1.0, "rev-vdW-DF2": -0.62, "RPBE": 0.44, "ωB97M-V on a cluster": -0.98}, {"member": "Zr", "note": "Its own record lists a doubt.", "r²SCAN+rVV10": -1.04, "HSE06-D3(BJ)": -1.32, "rev-vdW-DF2": -0.93, "RPBE": 0.17, "ωB97M-V on a cluster": -1.33}], "agreement": {"margin": 0.03, "all methods but CCSD(T) on a cluster and RPBE and ωB97M-V on a cluster": {"on_each_member's_sign": {"agree": 5, "disagree": 0}, "on_each_pair's_order": {"agree": 5, "disagree": 0, "too_close_to_tell": 5}}, "all methods": {"on_each_member's_sign": {"agree": 0, "disagree": 5}, "on_each_pair's_order": {"agree": 4, "disagree": 5, "too_close_to_tell": 1}}, "HSE06-D3(BJ) against r²SCAN+rVV10": {"on_each_member's_sign": {"agree": 5, "disagree": 0}, "on_each_pair's_order": {"agree": 7, "disagree": 0, "too_close_to_tell": 3}, "mean_difference": -0.268, "mean_absolute_difference_as_percent_of_the_mean_size": 35.5, "mean_absolute_difference_in_changes_between_members_as_percent_of_their_mean_size": 9.4}, "rev-vdW-DF2 against r²SCAN+rVV10": {"on_each_member's_sign": {"agree": 5, "disagree": 0}, "on_each_pair's_order": {"agree": 5, "disagree": 0, "too_close_to_tell": 5}, "mean_difference": 0.068, "mean_absolute_difference_as_percent_of_the_mean_size": 9.0, "mean_absolute_difference_in_changes_between_members_as_percent_of_their_mean_size": 23.5}, "RPBE against r²SCAN+rVV10": {"on_each_member's_sign": {"agree": 0, "disagree": 5}, "on_each_pair's_order": {"agree": 4, "disagree": 3, "too_close_to_tell": 3}, "mean_difference": 1.08, "mean_absolute_difference_as_percent_of_the_mean_size": 142.7, "mean_absolute_difference_in_changes_between_members_as_percent_of_their_mean_size": 78.8}, "ωB97M-V on a cluster against r²SCAN+rVV10": {"on_each_member's_sign": {"agree": 5, "disagree": 0}, "on_each_pair's_order": {"agree": 7, "disagree": 0, "too_close_to_tell": 3}, "mean_difference": -0.25, "mean_absolute_difference_as_percent_of_the_mean_size": 33.2, "mean_absolute_difference_in_changes_between_members_as_percent_of_their_mean_size": 17.6}, "CCSD(T) on a cluster against r²SCAN+rVV10": {"on_each_member's_sign": {"agree": 2, "disagree": 0}, "on_each_pair's_order": {"agree": 0, "disagree": 0, "too_close_to_tell": 1}, "mean_difference": -0.2, "mean_absolute_difference_as_percent_of_the_mean_size": 30.5, "mean_absolute_difference_in_changes_between_members_as_percent_of_their_mean_size": 0.0}}}, {"quantity": "the reaction energy, in eV", "methods_and_checks": ["Plane-wave PAW DFT on slabs in VASP 6.6.1, with no zero-point terms. A learned potential proposed the structures, r²SCAN+rVV10 converged them, and any other method is a single point on those. This sort of step missed our check against measurements. Against 4 measured apparent activation energies, of silanes with silica's OH and of water with Al–CH₃, with zero-point terms added, r²SCAN+rVV10 was off by 0.27 eV on average (31% of their mean size), and too low in 2. On the same structures the error was 0.26 eV (30%) in HSE06-D3(BJ), 0.28 eV (33%) in rev-vdW-DF2, 0.48 eV (56%) in RPBE. Of 5 differences over 0.3 eV between those cases, r²SCAN+rVV10 had the right sign in 3, and was off by 0.45 eV (55%) on average. One reference was measured in supercritical CO₂, and one is our slope through two measured rates. No barrier of a metal precursor, or on a nitride, was checked. As a rough test of energies, one molecule's ligand exchanges in r²SCAN+rVV10 released this share of a whole cycle's measured heat, which includes the film's condensation: 72% for Al₂O₃. These checks, and any counts of repeated searches, are from calculations in our DFT code, another code. On our DFT code's structures for 81 cases, VASP's barriers and energies differed from that code's by a mean 0.016 eV in r²SCAN+rVV10 (1.4% of their mean size), by 0.009 eV or less in HSE06-D3(BJ) and RPBE (under 1%), and by 0.031 eV in rev-vdW-DF2 (3%). In the 38 quickest of 64 cases that were repeated whole, r²SCAN+rVV10's values differed by a median 0.013 eV (1%). But three of those searches ended with another path or site, and had values up to fourfold, or 1.5 eV, apart. RPBE has no dispersion term, so can put a state that dispersion binds, as it does a large adsorbed molecule, far too high. The methods' agreement is therefore also counted without it. A value “on a cluster” is a hybrid's on the slab, corrected to the named method on a cluster that is cut from it, and so isn't independent of that hybrid's."], "members": [{"member": "Ge", "note": "In RPBE another of its products lies lower.", "r²SCAN+rVV10": 0.09, "HSE06-D3(BJ)": -0.07, "rev-vdW-DF2": 0.16, "RPBE": 0.76}, {"member": "Si", "note": "In RPBE another of its products lies lower.", "r²SCAN+rVV10": -0.68, "HSE06-D3(BJ)": -0.81, "rev-vdW-DF2": -0.59, "RPBE": 0.08}, {"member": "Sn", "r²SCAN+rVV10": 0.45, "HSE06-D3(BJ)": 0.32, "rev-vdW-DF2": 0.47, "RPBE": 1.03, "ωB97M-V on a cluster": 0.22}, {"member": "Ti", "r²SCAN+rVV10": -0.4, "HSE06-D3(BJ)": -0.64, "rev-vdW-DF2": -0.37, "RPBE": 0.2}, {"member": "Zr", "note": "Its own record lists a doubt.", "r²SCAN+rVV10": -0.67, "HSE06-D3(BJ)": -0.85, "rev-vdW-DF2": -0.59, "RPBE": 0.24}], "agreement": {"margin": 0.03, "all methods but RPBE and ωB97M-V on a cluster": {"on_each_member's_sign": {"agree": 4, "disagree": 1}, "on_each_pair's_order": {"agree": 9, "disagree": 0, "too_close_to_tell": 1}}, "all methods": {"on_each_member's_sign": {"agree": 1, "disagree": 4}, "on_each_pair's_order": {"agree": 8, "disagree": 2}}, "HSE06-D3(BJ) against r²SCAN+rVV10": {"on_each_member's_sign": {"agree": 4, "disagree": 1}, "on_each_pair's_order": {"agree": 9, "disagree": 0, "too_close_to_tell": 1}, "mean_difference": -0.168, "mean_absolute_difference_as_percent_of_the_mean_size": 36.7, "mean_absolute_difference_in_changes_between_members_as_percent_of_their_mean_size": 8.9}, "rev-vdW-DF2 against r²SCAN+rVV10": {"on_each_member's_sign": {"agree": 5, "disagree": 0}, "on_each_pair's_order": {"agree": 9, "disagree": 0, "too_close_to_tell": 1}, "mean_difference": 0.058, "mean_absolute_difference_as_percent_of_the_mean_size": 12.7, "mean_absolute_difference_in_changes_between_members_as_percent_of_their_mean_size": 6.3}, "RPBE against r²SCAN+rVV10": {"on_each_member's_sign": {"agree": 2, "disagree": 3}, "on_each_pair's_order": {"agree": 8, "disagree": 1, "too_close_to_tell": 1}, "mean_difference": 0.704, "mean_absolute_difference_as_percent_of_the_mean_size": 153.7, "mean_absolute_difference_in_changes_between_members_as_percent_of_their_mean_size": 27.2}}}]}